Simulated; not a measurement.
{"formula": "CsCu2F7", "space_group": "C2/c", "property": "spin–orbit splittings at the band edges", "method": {"name": "r²SCAN with spin–orbit coupling", "program": "dft", "known_error": "In our tests on 11 semiconductors with no atom heavier than tellurium, r²SCAN's split-off energies were typically 5% under the measured ones (in Carrier and Wei, arXiv:cond-mat/0403409), while its gaps are usually too narrow, and its spin splittings have had only one test against measurement (Sakano et al., arXiv:1205.3005)."}, "notes": ["The bands, and so the gap, were made self-consistent with spin–orbit coupling, with no atom moved.", "The crystal has an inversion, which with time reversal keeps every level twofold, so no band's spins are split.", "Coordinates of k are in the reciprocal axes of the conventional cell.", "The remaining notes are on the crystal's structure and ground state.", "In our tests on oxides and fluorides of Cu or Ag that is beyond divalent, the gap in r²SCAN was typically 45 to 65% narrower than HSE06's, which may itself be too wide."], "structure": {"cell": {"a": 10.828, "b": 10.242, "c": 6.382, "beta": 119.38}, "sites": [["Cs", "4e", 0, 0.1935, 0.25], ["Cu", "8f", 0.1774, 0.3922, 0.8717], ["F", "4e", 0, 0.6806, 0.25], ["F", "8f", 0.1271, 0.4753, 0.4859], ["F", "8f", 0.1529, 0.0453, 0.0131], ["F", "8f", 0.2285, 0.2517, 0.7733]], "relaxed_in": "r²SCAN", "starting_structure": "a guess, made by putting other elements into another crystal's structure, and relaxing or resizing it with learned potentials"}, "values": {"r²SCAN_gap_without_the_coupling_eV": 1.17, "r²SCAN_gap_with_the_coupling_eV": 1.16, "valence_top_at": "Γ", "conduction_bottom_at": "near k = (0.54, 0, −0.06)", "valence_spin_splitting_meV": 0, "valence_spin_splitting_coefficient_α_eV_Å": 0, "conduction_spin_splitting_meV": 0, "conduction_spin_splitting_coefficient_α_eV_Å": 0}, "ground_state": {"method": "r²SCAN", "program": "dft", "energy_above_hull_meV_per_atom": 66, "magnetic_order": "none"}, "notes_on_the_results": {"notes": ["Without the coupling, neither edge is a threefold level that lies clear of the other bands, so no split-off energy is given."]}, "run_times": {"this_property": ["r²SCAN+SOC single point with band energies (20 atoms, 36 k-points, with a search for the band edges over many further k-points): 31 s on 16 vCPUs (Intel Xeon)."]}}